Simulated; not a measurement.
{"formula": "ZrVSn", "space_group": "I4/mmm", "property": "magnetic ordering temperature, exchange couplings and magnons", "method": {"name": "r²SCAN linear response, with a classical Monte Carlo", "program": "The DFT code and UppASD 6.0.2"}, "notes": ["The spins are turned slightly, with all the electrons free to relax, and the energy is mapped on E = −Σ J e·e over pairs of unit vectors, so a positive J favours parallel spins.", "The Curie–Weiss temperature is much rougher than an ordering temperature, and can have the wrong sign where couplings compete.", "A coupling's neighbours are the number of such pairs that an atom of its first site has, on average.", "The values leave out spin–orbit coupling.", "The remaining notes are on the crystal's structure and ground state.", "r²SCAN's large moments on V made several metals' volumes over 5% too large in our tests."], "caution": "Some of these results are doubtful; see the notes after them.", "structure": {"cell": {"a": 3.996, "c": 15.203}, "sites": [["Zr", "4e", 0, 0, 0.1749], ["V", "4c", 0, 0.5, 0], ["Sn", "4e", 0, 0, 0.3699]], "relaxed_in": "r²SCAN", "starting_structure": "a calculated one from the Alexandria database"}, "values": {"neel_temperature_K": 738, "mean_field_temperature_K": 1440, "curie_weiss_temperature_K": -1960, "model_keeps_the_order": true, "magnon_bandwidth_meV": 439, "fastest_magnon_speed_km_per_s": 130, "mean_spins_with_what_they_induce_μB": {"V": 1.83}, "chief_couplings": [{"pair": "V–V", "distance_Å": 2.83, "neighbours": 4, "spins": "opposed", "J_meV": -104.8}, {"pair": "V–V", "distance_Å": 4.0, "neighbours": 4, "spins": "parallel", "J_meV": -19.3}, {"pair": "V–V", "distance_Å": 5.65, "neighbours": 4, "spins": "parallel", "J_meV": 4.4}, {"pair": "V–V", "distance_Å": 6.32, "neighbours": 8, "spins": "opposed", "J_meV": -1.9}, {"pair": "V–V", "distance_Å": 9.47, "neighbours": 8, "spins": "opposed", "J_meV": -1.3}]}, "ground_state": {"method": "r²SCAN", "program": "dft", "energy_above_hull_meV_per_atom": 53, "magnetic_order": "antiferromagnetic"}, "notes_on_the_results": {"notes": ["The state that began with all its spins parallel has lost its moments, and lies 192 meV per spin above this order in r²SCAN, which is far less than parallel spins do in the model. So its spins don't follow the model, and none of these values can be relied on.", "In this calculation it is a metal.", "All of one atom's couplings add up to: V +372 meV. In such a sum each counts as positive where it favours this order. The model fades them out between 12 and 24 Å, and each sum is of the faded ones, though the chief couplings are given whole. In the model, parallel spins lie 440 meV per spin above this order, with the structure held.", "In the model this order is stable against every small turn, so no spiral, canting or other order lies lower.", "The magnons are from linear spin-wave theory without anisotropy. The long waves' speed in the slowest direction couldn't be settled. The higher magnons would be broadened by the electrons' spin flips.", "The response is on a k-mesh of 1,125 points, with a smearing of 0.1 eV.", "A metal's distant couplings converge slowly. In our test on 142 metals of up to 16 atoms, by the force theorem, a k-mesh 1.5 times as fine, with the couplings faded out by 36 Å, changed the mean-field temperature by a median 1%. It changed those stiffnesses and magnon speeds that we would give as values by a median 3%, and one in ten by over 14%, and it reversed the order's stability against small turns in 9 of the metals.", "The remaining notes are on the crystal's structure and ground state.", "Only some starts reach its moments, and DFT often gives such a metal moments that the real one lacks, so this one's may not be real."]}, "run_times": {"this_property": ["r²SCAN single point (6 atoms, 147 k-points, spin-polarised, light settings): 12 s on 4 vCPUs (Intel Xeon).", "r²SCAN single point with exchange couplings (6 atoms, 1,125 k-points, spin-polarised): 8.8 min on 8 vCPUs (Intel Xeon).", "UppASD, classical Heisenberg Monte Carlo temperature scan with the model's ground state and spin waves (2 spins and 934 couplings per cell, supercells of some thousands of spins): 8.0 min on 2 vCPUs (Intel Xeon).", "Together these used 87 vCPU-minutes."]}}